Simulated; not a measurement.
{"material": "amorphous Al₀.₇Si₀.₃N₁.₁ on 4H-SiC", "family": "amorphous insulators on GaN and silicon carbide", "design": {"channel": "4H-SiC", "host": "Al", "guest": "Si", "share": 0.3, "nitrogen": 1}, "what": "one periodic stack of partly crystallised Al₀.₇Si₀.₃N₁.₁ and 4H-SiC(0001), with two interfaces", "formula": "Al42C120H24N74Si138", "method": "Quenched from the melt with the learned potential PET-MAD, and partly relaxed in r²SCAN with the channel's inner planes held. The barriers use this stack's line-up, HSE06 edges for the channel, and dielectric-dependent PBE0 edges for the vibrating glass. The channel is two mirrored halves, whose backs are capped with hydrogen and face each other across a gap.", "check_against_measurements": {"summary": "Barriers for holes were compared with 18 photoemission values from three groups, mostly of simple oxides on GaN. A change of insulator within one group's values was 0.63 eV off, against 1.03 eV for predicting no change, but among the metal oxides alone it was hardly better than predicting no change. Barriers for electrons failed the same check (1.6 eV off, no better than no change), and oxynitrides, the interface's own dipole and the other properties are unchecked.", "properties": {"barrier for holes": {"bar": "missed, with an error in a change of 0.63 eV, where 0.5 was allowed and predicting no change gives 1.03", "least_change_taken_as_resolved": "0.65 eV"}}, "failed": {"barrier for electrons": "an error in a change of 1.63 eV, against a bar of 0.50 and 1.60 for predicting no change"}}, "known_limit": "Against 12 measured cases on GaN and SiC, ten of this method's conduction edges were within about 0.8 eV, as often high as low. MgO's was about 3 eV too low, and that of an oxide of Al and Ti 1.5 eV too high. So a change in the barrier for electrons between insulators was no better than predicting none.", "caveats": ["By our own rule, a cell is partly crystallised if its cations' strongest Bragg peak is over half a perfect crystal's. Glassy ones have 0.15 to 0.4 of it, and some lie between.", "The hybrid's gaps of these glasses can miss those of real films by about 2 eV either way. Silica's is 9.9 eV against a measured 8.9 (Afanas'ev and Stesmans, 2000), and MgO's barriers on GaN are 2.3 eV for holes and 0.1 for electrons, against a measured 1.2 and 2.8 (Supardan and colleagues, 2019)."], "quench_ps": 13.8, "partly_crystallised": true, "strongest_bragg_peak_of_the_cations": 0.543, "barriers_ev": {"electrons": 2.271, "holes": -1.193}, "r2scan_gap_at_one_k_point_ev": 0.253, "largest_force_left_ev_angstrom": 0.083, "structure_from_learned_potential": {"lattice_angstrom": [[9.228, 5.328, 0.0], [-9.228, 5.328, 0.0], [0.0, 0.0, 45.043]], "sites_fractional": [["Si", 0.9992, 0.5018, 0.6104], ["Si", 0.1669, 0.8321, 0.6076], ["Si", 0.9994, 0.0014, 0.6081], ["Si", 0.1652, 0.3348, 0.6086], ["Si", 0.3318, 0.6673, 0.6082], ["Si", 0.3362, 0.1668, 0.6083], ["Si", 0.4987, 0.4959, 0.6077], ["Si", 0.6652, 0.8314, 0.6068], ["Si", 0.5014, 0.9994, 0.609], ["Si", 0.6646, 0.3293, 0.6085], ["Si", 0.8323, 0.6661, 0.6073], ["Si", 0.8332, 0.1644, 0.6098], ["C", 0.1654, 0.6656, 0.5944], ["C", 0.3344, 0.999, 0.5949], ["C", 0.1678, 0.1678, 0.5952], ["C", 0.3325, 0.5003, 0.595], ["C", 0.4985, 0.8331, 0.5945], ["C", 0.4995, 0.3315, 0.5937], ["C", 0.6653, 0.6643, 0.594], ["C", 0.833, 0.9992, 0.5941], ["C", 0.6671, 0.164, 0.5953], ["C", 0.8325, 0.4984, 0.5952], ["C", 0.0005, 0.8344, 0.5948], ["C", 0.9982, 0.3341, 0.5958], ["Si", 0.1663, 0.6662, 0.5524], ["Si", 0.3338, 0.9999, 0.5524], ["Si", 0.1669, 0.1671, 0.5526], ["Si", 0.3329, 0.4999, 0.5525], ["Si", 0.4995, 0.8336, 0.5523], ["Si", 0.4998, 0.333, 0.5522], ["Si", 0.6665, 0.666, 0.5521], ["Si", 0.8335, 0.0001, 0.5523], ["Si", 0.6668, 0.1659, 0.5528], ["Si", 0.8332, 0.4995, 0.5528], ["Si", 0.0001, 0.8336, 0.5523], ["Si", 0.9994, 0.3336, 0.5531], ["C", 0.1667, 0.5, 0.5386], ["C", 0.3333, 0.8333, 0.5386], ["C", 0.1667, 1.0, 0.5386], ["C", 0.3333, 0.3333, 0.5386], ["C", 0.5, 0.6667, 0.5386], ["C", 0.5, 0.1667, 0.5386], ["C", 0.6667, 0.5, 0.5386], ["C", 0.8333, 0.8333, 0.5386], ["C", 0.6667, 1.0, 0.5386], ["C", 0.8333, 0.3333, 0.5386], ["C", 0.0, 0.6667, 0.5386], ["C", 0.0, 0.1667, 0.5386], ["Si", 0.1667, 0.5, 0.4966], ["Si", 0.3333, 0.8333, 0.4966], ["Si", 0.1667, 1.0, 0.4966], ["Si", 0.3333, 0.3333, 0.4966], ["Si", 0.5, 0.6667, 0.4966], ["Si", 0.5, 0.1667, 0.4966], ["Si", 0.6667, 0.5, 0.4966], ["Si", 0.8333, 0.8333, 0.4966], ["Si", 0.6667, 1.0, 0.4966], ["Si", 0.8333, 0.3333, 0.4966], ["Si", 0.0, 0.6667, 0.4966], ["Si", 0.0, 0.1667, 0.4966], ["C", 0.1667, 0.6667, 0.4826], ["C", 0.3333, 0.0, 0.4826], ["C", 0.1667, 0.1667, 0.4826], ["C", 0.3333, 0.5, 0.4826], ["C", 0.5, 0.8333, 0.4826], ["C", 0.5, 0.3333, 0.4826], ["C", 0.6667, 0.6667, 0.4826], ["C", 0.8333, 0.0, 0.4826], ["C", 0.6667, 0.1667, 0.4826], ["C", 0.8333, 0.5, 0.4826], ["C", 0.0, 0.8333, 0.4826], ["C", 0.0, 0.3333, 0.4826], ["Si", 0.1667, 0.6667, 0.4407], ["Si", 0.3333, 0.0, 0.4407], ["Si", 0.1667, 0.1667, 0.4407], ["Si", 0.3333, 0.5, 0.4407], ["Si", 0.5, 0.8333, 0.4407], ["Si", 0.5, 0.3333, 0.4407], ["Si", 0.6667, 0.6667, 0.4407], ["Si", 0.8333, 0.0, 0.4407], ["Si", 0.6667, 0.1667, 0.4407], ["Si", 0.8333, 0.5, 0.4407], ["Si", 0.0, 0.8333, 0.4407], ["Si", 0.0, 0.3333, 0.4407], ["C", 1.0, 0.5, 0.4268], ["C", 0.1667, 0.8333, 0.4268], ["C", 0.0, 0.0, 0.4268], ["C", 0.1667, 0.3333, 0.4268], ["C", 0.3333, 0.6667, 0.4268], ["C", 0.3333, 0.1667, 0.4268], ["C", 0.5, 0.5, 0.4268], ["C", 0.6667, 0.8333, 0.4268], ["C", 0.5, 1.0, 0.4268], ["C", 0.6667, 0.3333, 0.4268], ["C", 0.8333, 0.6667, 0.4268], ["C", 0.8333, 0.1667, 0.4268], ["Si", 1.0, 0.5, 0.3848], ["Si", 0.1667, 0.8333, 0.3848], ["Si", 0.0, 0.0, 0.3848], ["Si", 0.1667, 0.3333, 0.3848], ["Si", 0.3333, 0.6667, 0.3848], ["Si", 0.3333, 0.1667, 0.3848], ["Si", 0.5, 0.5, 0.3848], ["Si", 0.6667, 0.8333, 0.3848], ["Si", 0.5, 1.0, 0.3848], ["Si", 0.6667, 0.3333, 0.3848], ["Si", 0.8333, 0.6667, 0.3848], ["Si", 0.8333, 0.1667, 0.3848], ["C", 0.1667, 0.6667, 0.3708], ["C", 0.3333, 0.0, 0.3708], ["C", 0.1667, 0.1667, 0.3708], ["C", 0.3333, 0.5, 0.3708], ["C", 0.5, 0.8333, 0.3708], ["C", 0.5, 0.3333, 0.3708], ["C", 0.6667, 0.6667, 0.3708], ["C", 0.8333, 0.0, 0.3708], ["C", 0.6667, 0.1667, 0.3708], ["C", 0.8333, 0.5, 0.3708], ["C", 0.0, 0.8333, 0.3708], ["C", 0.0, 0.3333, 0.3708], ["H", 0.1667, 0.6667, 0.347], ["H", 0.3333, 0.0, 0.347], ["H", 0.1667, 0.1667, 0.347], ["H", 0.3333, 0.5, 0.347], ["H", 0.5, 0.8333, 0.347], ["H", 0.5, 0.3333, 0.347], ["H", 0.6667, 0.6667, 0.347], ["H", 0.8333, 0.0, 0.347], ["H", 0.6667, 0.1667, 0.347], ["H", 0.8333, 0.5, 0.347], ["H", 0.0, 0.8333, 0.347], ["H", 0.0, 0.3333, 0.347], ["Si", 0.005, 0.5011, 0.0004], ["Si", 0.1697, 0.8356, 1.0], ["Si", 0.0078, 0.0052, 0.0001], ["Si", 0.1733, 0.339, 0.9992], ["Si", 0.3362, 0.6692, 0.0003], ["Si", 0.3407, 0.1717, 0.0004], ["Si", 0.5057, 0.5055, 0.9999], ["Si", 0.6736, 0.8397, 0.0001], ["Si", 0.5048, 0.0052, 0.9998], ["Si", 0.6717, 0.336, 0.0004], ["Si", 0.8398, 0.6717, 0.9999], ["Si", 0.8389, 0.1708, 0.9996], ["C", 0.1696, 0.6686, 0.0137], ["C", 0.3374, 0.0028, 0.0136], ["C", 0.1743, 0.1729, 0.0135], ["C", 0.339, 0.5047, 0.0141], ["C", 0.5036, 0.8373, 0.013], ["C", 0.5064, 0.3382, 0.0136], ["C", 0.672, 0.6712, 0.0136], ["C", 0.8389, 0.005, 0.0137], ["C", 0.6704, 0.1696, 0.014], ["C", 0.8379, 0.5024, 0.0132], ["C", 0.0046, 0.8356, 0.0145], ["C", 0.005, 0.3357, 0.0136], ["Si", 0.1668, 0.6667, 0.0561], ["Si", 0.3338, 0.0004, 0.056], ["Si", 0.168, 0.1679, 0.0557], ["Si", 0.3343, 0.5008, 0.056], ["Si", 0.5005, 0.834, 0.0558], ["Si", 0.501, 0.3342, 0.0561], ["Si", 0.6676, 0.6677, 0.0559], ["Si", 0.8342, 0.0009, 0.0558], ["Si", 0.667, 0.1669, 0.0561], ["Si", 0.8341, 0.5003, 0.0559], ["Si", 0.0006, 0.8335, 0.0561], ["Si", 0.0009, 0.3335, 0.0559], ["C", 0.1667, 0.5, 0.0698], ["C", 0.3333, 0.8333, 0.0698], ["C", 0.1667, 1.0, 0.0698], ["C", 0.3333, 0.3333, 0.0698], ["C", 0.5, 0.6667, 0.0698], ["C", 0.5, 0.1667, 0.0698], ["C", 0.6667, 0.5, 0.0698], ["C", 0.8333, 0.8333, 0.0698], ["C", 0.6667, 1.0, 0.0698], ["C", 0.8333, 0.3333, 0.0698], ["C", 0.0, 0.6667, 0.0698], ["C", 0.0, 0.1667, 0.0698], ["Si", 0.1667, 0.5, 0.1118], ["Si", 0.3333, 0.8333, 0.1118], ["Si", 0.1667, 1.0, 0.1118], ["Si", 0.3333, 0.3333, 0.1118], ["Si", 0.5, 0.6667, 0.1118], ["Si", 0.5, 0.1667, 0.1118], ["Si", 0.6667, 0.5, 0.1118], ["Si", 0.8333, 0.8333, 0.1118], ["Si", 0.6667, 1.0, 0.1118], ["Si", 0.8333, 0.3333, 0.1118], ["Si", 0.0, 0.6667, 0.1118], ["Si", 0.0, 0.1667, 0.1118], ["C", 0.1667, 0.6667, 0.1258], ["C", 0.3333, 0.0, 0.1258], ["C", 0.1667, 0.1667, 0.1258], ["C", 0.3333, 0.5, 0.1258], ["C", 0.5, 0.8333, 0.1258], ["C", 0.5, 0.3333, 0.1258], ["C", 0.6667, 0.6667, 0.1258], ["C", 0.8333, 0.0, 0.1258], ["C", 0.6667, 0.1667, 0.1258], ["C", 0.8333, 0.5, 0.1258], ["C", 0.0, 0.8333, 0.1258], ["C", 0.0, 0.3333, 0.1258], ["Si", 0.1667, 0.6667, 0.1677], ["Si", 0.3333, 0.0, 0.1677], ["Si", 0.1667, 0.1667, 0.1677], ["Si", 0.3333, 0.5, 0.1677], ["Si", 0.5, 0.8333, 0.1677], ["Si", 0.5, 0.3333, 0.1677], ["Si", 0.6667, 0.6667, 0.1677], ["Si", 0.8333, 0.0, 0.1677], ["Si", 0.6667, 0.1667, 0.1677], ["Si", 0.8333, 0.5, 0.1677], ["Si", 0.0, 0.8333, 0.1677], ["Si", 0.0, 0.3333, 0.1677], ["C", 1.0, 0.5, 0.1816], ["C", 0.1667, 0.8333, 0.1816], ["C", 0.0, 0.0, 0.1816], ["C", 0.1667, 0.3333, 0.1816], ["C", 0.3333, 0.6667, 0.1816], ["C", 0.3333, 0.1667, 0.1816], ["C", 0.5, 0.5, 0.1816], ["C", 0.6667, 0.8333, 0.1816], ["C", 0.5, 1.0, 0.1816], ["C", 0.6667, 0.3333, 0.1816], ["C", 0.8333, 0.6667, 0.1816], ["C", 0.8333, 0.1667, 0.1816], ["Si", 1.0, 0.5, 0.2236], ["Si", 0.1667, 0.8333, 0.2236], ["Si", 0.0, 0.0, 0.2236], ["Si", 0.1667, 0.3333, 0.2236], ["Si", 0.3333, 0.6667, 0.2236], ["Si", 0.3333, 0.1667, 0.2236], ["Si", 0.5, 0.5, 0.2236], ["Si", 0.6667, 0.8333, 0.2236], ["Si", 0.5, 1.0, 0.2236], ["Si", 0.6667, 0.3333, 0.2236], ["Si", 0.8333, 0.6667, 0.2236], ["Si", 0.8333, 0.1667, 0.2236], ["C", 0.1667, 0.6667, 0.2376], ["C", 0.3333, 0.0, 0.2376], ["C", 0.1667, 0.1667, 0.2376], ["C", 0.3333, 0.5, 0.2376], ["C", 0.5, 0.8333, 0.2376], ["C", 0.5, 0.3333, 0.2376], ["C", 0.6667, 0.6667, 0.2376], ["C", 0.8333, 0.0, 0.2376], ["C", 0.6667, 0.1667, 0.2376], ["C", 0.8333, 0.5, 0.2376], ["C", 0.0, 0.8333, 0.2376], ["C", 0.0, 0.3333, 0.2376], ["H", 0.1667, 0.6667, 0.2614], ["H", 0.3333, 0.0, 0.2614], ["H", 0.1667, 0.1667, 0.2614], ["H", 0.3333, 0.5, 0.2614], ["H", 0.5, 0.8333, 0.2614], ["H", 0.5, 0.3333, 0.2614], ["H", 0.6667, 0.6667, 0.2614], ["H", 0.8333, 0.0, 0.2614], ["H", 0.6667, 0.1667, 0.2614], ["H", 0.8333, 0.5, 0.2614], ["H", 0.0, 0.8333, 0.2614], ["H", 0.0, 0.3333, 0.2614], ["Si", 0.5121, 0.1743, 0.6646], ["N", 0.5073, 0.1776, 0.9067], ["Al", 0.346, 0.6713, 0.8836], ["N", 0.5316, 0.4061, 0.7522], ["Al", 0.0347, 0.003, 0.8837], ["Al", 0.6674, 0.4879, 0.6623], ["N", 0.4959, 0.9979, 0.6502], ["N", 0.0066, 0.2876, 0.7617], ["N", 0.8553, 0.7907, 0.802], ["Si", 0.0102, 0.8058, 0.8214], ["Si", 0.2836, 0.1292, 0.82], ["N", 0.6821, 0.5178, 0.9035], ["N", 0.6477, 0.1887, 0.7556], ["Al", 0.148, 0.3366, 0.7898], ["N", 0.261, 0.2598, 0.8015], ["N", 0.0257, 0.9943, 0.7559], ["Al", 0.6919, 0.8349, 0.8913], ["N", 0.1606, 0.9985, 0.7022], ["N", 0.4727, 0.1919, 0.8055], ["Al", 0.1607, 0.8274, 0.7156], ["N", 0.6937, 0.7061, 0.8628], ["Al", 0.3389, 0.3416, 0.9441], ["N", 0.5618, 0.5411, 0.8042], ["Al", 0.8117, 0.1785, 0.7729], ["N", 0.2989, 0.138, 0.8562], ["Al", 0.8675, 0.4265, 0.8308], ["N", 0.4965, 0.4924, 0.6467], ["N", 0.6755, 0.8439, 0.9609], ["Si", 0.5075, 0.1727, 0.9453], ["N", 0.681, 0.5064, 0.7019], ["N", 0.674, 0.3338, 0.9592], ["N", 0.5067, 0.0135, 0.9591], ["Si", 0.1608, 0.9548, 0.7677], ["Si", 0.6157, 0.2011, 0.8287], ["Si", 0.6452, 0.7798, 0.7227], ["N", 0.1736, 0.8348, 0.9607], ["N", 0.3162, 0.8164, 0.6996], ["N", 0.1595, 0.3318, 0.6482], ["N", 0.0321, 0.1789, 0.8813], ["N", 0.1166, 0.7872, 0.7545], ["Si", 0.8429, 0.3323, 0.9462], ["N", 0.9781, 0.697, 0.6984], ["N", 0.1674, 0.8302, 0.6478], ["Al", 0.3365, 0.8384, 0.9428], ["Al", 0.8544, 0.8535, 0.9463], ["N", 0.0151, 1.0, 0.9631], ["Si", 0.5708, 0.8667, 0.7794], ["Al", 0.5071, 0.6757, 0.9456], ["N", 0.8417, 0.6709, 0.9607], ["N", 0.188, 0.513, 0.7082], ["Al", 0.1687, 0.0026, 0.6627], ["Si", 0.9929, 0.6664, 0.6623], ["Si", 0.3366, 0.171, 0.8914], ["Al", 0.6458, 0.3367, 0.7324], ["Al", 0.087, 0.3364, 0.725], ["N", 0.1896, 0.3611, 0.9611], ["Al", 0.3398, 0.1556, 0.7175], ["Si", 0.4502, 0.8783, 0.8274], ["N", 0.3471, 0.3301, 0.9041], ["Al", 0.007, 0.0278, 0.7168], ["N", 0.0057, 0.4951, 0.9597], ["Al", 0.5179, 0.011, 0.8881], ["N", 0.192, 0.0114, 0.9064], ["Si", 0.4786, 0.0925, 0.7737], ["N", 0.3536, 0.1756, 0.9605], ["N", 0.6609, 0.8238, 0.6453], ["Al", 0.0074, 0.674, 0.9435], ["Al", 0.1521, 0.5945, 0.8276], ["Si", 0.1784, 0.5007, 0.9452], ["Al", 0.4937, 0.47, 0.717], ["N", 0.0127, 0.5262, 0.649], ["N", 0.4668, 0.9413, 0.7903], ["Al", 0.6802, 0.7179, 0.8236], ["N", 0.3353, 0.6759, 0.648], ["N", 0.0168, 0.8362, 0.859], ["Al", 0.6834, 0.0111, 0.9436], ["Al", 0.6838, 0.5734, 0.7714], ["N", 0.3307, 0.668, 0.9604], ["Al", 0.8512, 0.7029, 0.8849], ["N", 0.3304, 0.3155, 0.7039], ["N", 0.3406, 0.1628, 0.6478], ["N", 0.7584, 0.9766, 0.7746], ["N", 0.3315, 0.0736, 0.7541], ["N", 0.5162, 0.782, 0.7458], ["Si", 0.83, 0.6272, 0.7218], ["Al", 0.1594, 0.5058, 0.6684], ["Al", 0.1752, 0.8375, 0.8836], ["N", 0.7724, 0.2538, 0.807], ["Al", 0.4992, 0.6584, 0.6614], ["Si", 0.333, 0.8322, 0.6634], ["N", 0.1831, 0.5079, 0.9077], ["Al", 0.6958, 0.9905, 0.6673], ["N", 0.5091, 0.5078, 0.9606], ["N", 0.8241, 0.5236, 0.7521], ["N", 0.5389, 0.778, 0.815], ["N", 0.2964, 0.7574, 0.8474], ["N", 0.5438, 0.0362, 0.8478], ["N", 0.6923, 0.0145, 0.902], ["Al", 0.1717, 0.0055, 0.9461], ["Al", 0.8268, 0.8356, 0.6636], ["Al", 0.3562, 0.6826, 0.7191], ["N", 0.0118, 0.1844, 0.6993], ["N", 0.6923, 0.3483, 0.8515], ["N", 0.5127, 0.6916, 0.9063], ["N", 0.6482, 0.3199, 0.6461], ["N", 0.8673, 0.865, 0.9067], ["N", 0.7778, 0.9077, 0.6979], ["Al", 0.9969, 0.6202, 0.7719], ["N", 0.8408, 0.1497, 0.6481], ["Al", 0.3286, 0.3275, 0.6646], ["N", 0.7596, 0.7342, 0.743], ["Al", 0.8695, 0.1813, 0.8907], ["Si", 0.0012, 0.1747, 0.6628], ["Al", 0.5277, 0.5474, 0.8831], ["Al", 0.6799, 0.3524, 0.8907], ["Al", 0.4518, 0.3518, 0.7897], ["N", 0.2303, 0.5225, 0.801], ["Si", 0.8612, 0.8939, 0.7716], ["N", 0.1628, 0.9552, 0.8061], ["N", 0.021, 0.4554, 0.8536], ["Al", 0.4005, 0.5656, 0.8192], ["N", 0.5192, 0.1949, 0.7011], ["N", 0.349, 0.8473, 0.9026], ["Al", 0.6752, 0.5142, 0.9435], ["N", 0.0138, 0.6697, 0.9033], ["N", 0.0015, 0.0067, 0.6481], ["N", 0.3623, 0.5182, 0.8599], ["Al", 0.2079, 0.3618, 0.8813], ["N", 0.5061, 0.6444, 0.7012], ["N", 0.9956, 0.6299, 0.8126], ["N", 0.8271, 0.1793, 0.9613], ["N", 0.8379, 0.6691, 0.6469], ["Al", 0.0159, 0.5029, 0.8912], ["N", 0.8449, 0.3356, 0.9083]]}, "structure_after_r2scan": {"lattice_angstrom": [[9.228, 5.328, 0.0], [-9.228, 5.328, 0.0], [0.0, 0.0, 45.043]], "sites_fractional": [["Si", 0.9961, 0.4998, 0.6104], ["Si", 0.1634, 0.8298, 0.6077], ["Si", 0.9954, 0.9988, 0.6083], ["Si", 0.1614, 0.3321, 0.6087], ["Si", 0.3289, 0.6651, 0.6083], ["Si", 0.332, 0.1642, 0.6082], ["Si", 0.4951, 0.4935, 0.6078], ["Si", 0.6622, 0.829, 0.6073], ["Si", 0.4976, 0.9967, 0.6092], ["Si", 0.6611, 0.3266, 0.6085], ["Si", 0.8289, 0.6634, 0.6074], ["Si", 0.8295, 0.1617, 0.6099], ["C", 0.1631, 0.6641, 0.5943], ["C", 0.3312, 0.9969, 0.5947], ["C", 0.1642, 0.1655, 0.595], ["C", 0.3293, 0.4981, 0.5949], ["C", 0.4962, 0.8311, 0.5945], ["C", 0.4964, 0.3294, 0.5935], ["C", 0.6625, 0.6624, 0.5939], ["C", 0.8298, 0.9968, 0.594], ["C", 0.6639, 0.1616, 0.5951], ["C", 0.8296, 0.4964, 0.5949], ["C", 0.9975, 0.8322, 0.5947], ["C", 0.9951, 0.332, 0.5957], ["Si", 0.166, 0.666, 0.5525], ["Si", 0.3333, 0.9994, 0.5526], ["Si", 0.1663, 0.1667, 0.5527], ["Si", 0.3323, 0.4996, 0.5527], ["Si", 0.4992, 0.8334, 0.5525], ["Si", 0.4992, 0.3327, 0.5523], ["Si", 0.666, 0.6656, 0.5523], ["Si", 0.8329, 0.9996, 0.5525], ["Si", 0.6662, 0.1654, 0.5529], ["Si", 0.8327, 0.499, 0.5529], ["Si", 0.9996, 0.8333, 0.5525], ["Si", 0.9988, 0.3333, 0.5532], ["C", 0.1667, 0.5, 0.5386], ["C", 0.3333, 0.8333, 0.5386], ["C", 0.1667, 1.0, 0.5386], ["C", 0.3333, 0.3333, 0.5386], ["C", 0.5, 0.6667, 0.5386], ["C", 0.5, 0.1667, 0.5386], ["C", 0.6667, 0.5, 0.5386], ["C", 0.8333, 0.8333, 0.5386], ["C", 0.6667, 1.0, 0.5386], ["C", 0.8333, 0.3333, 0.5386], ["C", 0.0, 0.6667, 0.5386], ["C", 0.0, 0.1667, 0.5386], ["Si", 0.1667, 0.5, 0.4966], ["Si", 0.3333, 0.8333, 0.4966], ["Si", 0.1667, 1.0, 0.4966], ["Si", 0.3333, 0.3333, 0.4966], ["Si", 0.5, 0.6667, 0.4966], ["Si", 0.5, 0.1667, 0.4966], ["Si", 0.6667, 0.5, 0.4966], ["Si", 0.8333, 0.8333, 0.4966], ["Si", 0.6667, 1.0, 0.4966], ["Si", 0.8333, 0.3333, 0.4966], ["Si", 0.0, 0.6667, 0.4966], ["Si", 0.0, 0.1667, 0.4966], ["C", 0.1667, 0.6667, 0.4826], ["C", 0.3333, 0.0, 0.4826], ["C", 0.1667, 0.1667, 0.4826], ["C", 0.3333, 0.5, 0.4826], ["C", 0.5, 0.8333, 0.4826], ["C", 0.5, 0.3333, 0.4826], ["C", 0.6667, 0.6667, 0.4826], ["C", 0.8333, 0.0, 0.4826], ["C", 0.6667, 0.1667, 0.4826], ["C", 0.8333, 0.5, 0.4826], ["C", 0.0, 0.8333, 0.4826], ["C", 0.0, 0.3333, 0.4826], ["Si", 0.1667, 0.6667, 0.4407], ["Si", 0.3333, 0.0, 0.4407], ["Si", 0.1667, 0.1667, 0.4407], ["Si", 0.3333, 0.5, 0.4407], ["Si", 0.5, 0.8333, 0.4407], ["Si", 0.5, 0.3333, 0.4407], ["Si", 0.6667, 0.6667, 0.4407], ["Si", 0.8333, 0.0, 0.4407], ["Si", 0.6667, 0.1667, 0.4407], ["Si", 0.8333, 0.5, 0.4407], ["Si", 0.0, 0.8333, 0.4407], ["Si", 0.0, 0.3333, 0.4407], ["C", 1.0, 0.5, 0.4268], ["C", 0.1667, 0.8333, 0.4268], ["C", 0.0, 0.0, 0.4268], ["C", 0.1667, 0.3333, 0.4268], ["C", 0.3333, 0.6667, 0.4268], ["C", 0.3333, 0.1667, 0.4268], ["C", 0.5, 0.5, 0.4268], ["C", 0.6667, 0.8333, 0.4268], ["C", 0.5, 1.0, 0.4268], ["C", 0.6667, 0.3333, 0.4268], ["C", 0.8333, 0.6667, 0.4268], ["C", 0.8333, 0.1667, 0.4268], ["Si", 1.0, 0.5, 0.3848], ["Si", 0.1667, 0.8333, 0.3848], ["Si", 0.0, 0.0, 0.3848], ["Si", 0.1667, 0.3333, 0.3848], ["Si", 0.3333, 0.6667, 0.3848], ["Si", 0.3333, 0.1667, 0.3848], ["Si", 0.5, 0.5, 0.3848], ["Si", 0.6667, 0.8333, 0.3848], ["Si", 0.5, 1.0, 0.3848], ["Si", 0.6667, 0.3333, 0.3848], ["Si", 0.8333, 0.6667, 0.3848], ["Si", 0.8333, 0.1667, 0.3848], ["C", 0.1667, 0.6667, 0.3708], ["C", 0.3333, 0.0, 0.3708], ["C", 0.1667, 0.1667, 0.3708], ["C", 0.3333, 0.5, 0.3708], ["C", 0.5, 0.8333, 0.3708], ["C", 0.5, 0.3333, 0.3708], ["C", 0.6667, 0.6667, 0.3708], ["C", 0.8333, 0.0, 0.3708], ["C", 0.6667, 0.1667, 0.3708], ["C", 0.8333, 0.5, 0.3708], ["C", 0.0, 0.8333, 0.3708], ["C", 0.0, 0.3333, 0.3708], ["H", 0.1667, 0.6667, 0.347], ["H", 0.3333, 0.0, 0.347], ["H", 0.1667, 0.1667, 0.347], ["H", 0.3333, 0.5, 0.347], ["H", 0.5, 0.8333, 0.347], ["H", 0.5, 0.3333, 0.347], ["H", 0.6667, 0.6667, 0.347], ["H", 0.8333, 0.0, 0.347], ["H", 0.6667, 0.1667, 0.347], ["H", 0.8333, 0.5, 0.347], ["H", 0.0, 0.8333, 0.347], ["H", 0.0, 0.3333, 0.347], ["Si", 0.0024, 0.4993, 0.0004], ["Si", 0.1675, 0.8337, 0.9999], ["Si", 0.0055, 0.0033, 0.9998], ["Si", 0.1708, 0.3372, 0.9992], ["Si", 0.3338, 0.6672, 0.0002], ["Si", 0.3379, 0.1696, 0.0004], ["Si", 0.5032, 0.504, 0.9998], ["Si", 0.6717, 0.8387, 0.9997], ["Si", 0.5029, 0.0038, 0.9995], ["Si", 0.6689, 0.3341, 0.0003], ["Si", 0.8376, 0.6704, 0.9997], ["Si", 0.8362, 0.1691, 0.9995], ["C", 0.1675, 0.667, 0.0139], ["C", 0.3354, 0.0012, 0.0137], ["C", 0.172, 0.1712, 0.0136], ["C", 0.337, 0.5032, 0.0143], ["C", 0.5017, 0.836, 0.013], ["C", 0.5039, 0.3367, 0.0137], ["C", 0.6701, 0.6702, 0.0136], ["C", 0.837, 0.0037, 0.0138], ["C", 0.6682, 0.1682, 0.0142], ["C", 0.8356, 0.501, 0.0133], ["C", 0.0027, 0.8342, 0.0146], ["C", 0.0027, 0.3343, 0.0138], ["Si", 0.1664, 0.6664, 0.0559], ["Si", 0.3334, 0.0, 0.0558], ["Si", 0.1676, 0.1676, 0.0556], ["Si", 0.3341, 0.5006, 0.0559], ["Si", 0.5002, 0.8338, 0.0556], ["Si", 0.5006, 0.3339, 0.0559], ["Si", 0.6673, 0.6675, 0.0556], ["Si", 0.8339, 0.0006, 0.0556], ["Si", 0.6665, 0.1666, 0.0559], ["Si", 0.8337, 0.5001, 0.0558], ["Si", 0.0003, 0.8331, 0.0559], ["Si", 0.0005, 0.3331, 0.0557], ["C", 0.1667, 0.5, 0.0698], ["C", 0.3333, 0.8333, 0.0698], ["C", 0.1667, 1.0, 0.0698], ["C", 0.3333, 0.3333, 0.0698], ["C", 0.5, 0.6667, 0.0698], ["C", 0.5, 0.1667, 0.0698], ["C", 0.6667, 0.5, 0.0698], ["C", 0.8333, 0.8333, 0.0698], ["C", 0.6667, 1.0, 0.0698], ["C", 0.8333, 0.3333, 0.0698], ["C", 0.0, 0.6667, 0.0698], ["C", 0.0, 0.1667, 0.0698], ["Si", 0.1667, 0.5, 0.1118], ["Si", 0.3333, 0.8333, 0.1118], ["Si", 0.1667, 1.0, 0.1118], ["Si", 0.3333, 0.3333, 0.1118], ["Si", 0.5, 0.6667, 0.1118], ["Si", 0.5, 0.1667, 0.1118], ["Si", 0.6667, 0.5, 0.1118], ["Si", 0.8333, 0.8333, 0.1118], ["Si", 0.6667, 1.0, 0.1118], ["Si", 0.8333, 0.3333, 0.1118], ["Si", 0.0, 0.6667, 0.1118], ["Si", 0.0, 0.1667, 0.1118], ["C", 0.1667, 0.6667, 0.1258], ["C", 0.3333, 0.0, 0.1258], ["C", 0.1667, 0.1667, 0.1258], ["C", 0.3333, 0.5, 0.1258], ["C", 0.5, 0.8333, 0.1258], ["C", 0.5, 0.3333, 0.1258], ["C", 0.6667, 0.6667, 0.1258], ["C", 0.8333, 0.0, 0.1258], ["C", 0.6667, 0.1667, 0.1258], ["C", 0.8333, 0.5, 0.1258], ["C", 0.0, 0.8333, 0.1258], ["C", 0.0, 0.3333, 0.1258], ["Si", 0.1667, 0.6667, 0.1677], ["Si", 0.3333, 0.0, 0.1677], ["Si", 0.1667, 0.1667, 0.1677], ["Si", 0.3333, 0.5, 0.1677], ["Si", 0.5, 0.8333, 0.1677], ["Si", 0.5, 0.3333, 0.1677], ["Si", 0.6667, 0.6667, 0.1677], ["Si", 0.8333, 0.0, 0.1677], ["Si", 0.6667, 0.1667, 0.1677], ["Si", 0.8333, 0.5, 0.1677], ["Si", 0.0, 0.8333, 0.1677], ["Si", 0.0, 0.3333, 0.1677], ["C", 1.0, 0.5, 0.1816], ["C", 0.1667, 0.8333, 0.1816], ["C", 0.0, 0.0, 0.1816], ["C", 0.1667, 0.3333, 0.1816], ["C", 0.3333, 0.6667, 0.1816], ["C", 0.3333, 0.1667, 0.1816], ["C", 0.5, 0.5, 0.1816], ["C", 0.6667, 0.8333, 0.1816], ["C", 0.5, 1.0, 0.1816], ["C", 0.6667, 0.3333, 0.1816], ["C", 0.8333, 0.6667, 0.1816], ["C", 0.8333, 0.1667, 0.1816], ["Si", 1.0, 0.5, 0.2236], ["Si", 0.1667, 0.8333, 0.2236], ["Si", 0.0, 0.0, 0.2236], ["Si", 0.1667, 0.3333, 0.2236], ["Si", 0.3333, 0.6667, 0.2236], ["Si", 0.3333, 0.1667, 0.2236], ["Si", 0.5, 0.5, 0.2236], ["Si", 0.6667, 0.8333, 0.2236], ["Si", 0.5, 1.0, 0.2236], ["Si", 0.6667, 0.3333, 0.2236], ["Si", 0.8333, 0.6667, 0.2236], ["Si", 0.8333, 0.1667, 0.2236], ["C", 0.1667, 0.6667, 0.2376], ["C", 0.3333, 0.0, 0.2376], ["C", 0.1667, 0.1667, 0.2376], ["C", 0.3333, 0.5, 0.2376], ["C", 0.5, 0.8333, 0.2376], ["C", 0.5, 0.3333, 0.2376], ["C", 0.6667, 0.6667, 0.2376], ["C", 0.8333, 0.0, 0.2376], ["C", 0.6667, 0.1667, 0.2376], ["C", 0.8333, 0.5, 0.2376], ["C", 0.0, 0.8333, 0.2376], ["C", 0.0, 0.3333, 0.2376], ["H", 0.1667, 0.6667, 0.2614], ["H", 0.3333, 0.0, 0.2614], ["H", 0.1667, 0.1667, 0.2614], ["H", 0.3333, 0.5, 0.2614], ["H", 0.5, 0.8333, 0.2614], ["H", 0.5, 0.3333, 0.2614], ["H", 0.6667, 0.6667, 0.2614], ["H", 0.8333, 0.0, 0.2614], ["H", 0.6667, 0.1667, 0.2614], ["H", 0.8333, 0.5, 0.2614], ["H", 0.0, 0.8333, 0.2614], ["H", 0.0, 0.3333, 0.2614], ["Si", 0.5041, 0.1707, 0.6645], ["N", 0.502, 0.1732, 0.9069], ["Al", 0.3397, 0.665, 0.8838], ["N", 0.5209, 0.396, 0.7524], ["Al", 0.0366, 0.001, 0.8821], ["Al", 0.66, 0.4823, 0.6626], ["N", 0.4887, 0.9931, 0.65], ["N", 0.9867, 0.2797, 0.7622], ["N", 0.8397, 0.7753, 0.8018], ["Si", 0.9964, 0.7932, 0.8214], ["Si", 0.2686, 0.1206, 0.8194], ["N", 0.6776, 0.5158, 0.9037], ["N", 0.6283, 0.1686, 0.7548], ["Al", 0.13, 0.3272, 0.79], ["N", 0.245, 0.2505, 0.8009], ["N", 0.0105, 0.9828, 0.7563], ["Al", 0.6902, 0.8345, 0.8903], ["N", 0.148, 0.9922, 0.7024], ["N", 0.4573, 0.1824, 0.8055], ["Al", 0.1508, 0.8226, 0.7165], ["N", 0.6887, 0.7023, 0.8626], ["Al", 0.3352, 0.3385, 0.9438], ["N", 0.5454, 0.5325, 0.804], ["Al", 0.7887, 0.1707, 0.7746], ["N", 0.2755, 0.1297, 0.8563], ["Al", 0.8501, 0.4081, 0.8319], ["N", 0.4909, 0.4889, 0.6465], ["N", 0.673, 0.8429, 0.9608], ["Si", 0.5031, 0.1694, 0.945], ["N", 0.6715, 0.5048, 0.7015], ["N", 0.6698, 0.331, 0.9596], ["N", 0.5037, 0.0118, 0.9593], ["Si", 0.1468, 0.9441, 0.768], ["Si", 0.6016, 0.1911, 0.829], ["Si", 0.6336, 0.7727, 0.7238], ["N", 0.1704, 0.8318, 0.9609], ["N", 0.3031, 0.8067, 0.6994], ["N", 0.1541, 0.3281, 0.6481], ["N", 0.0282, 0.1742, 0.8815], ["N", 0.1028, 0.7753, 0.7549], ["Si", 0.8387, 0.329, 0.9459], ["N", 0.9678, 0.6927, 0.6984], ["N", 0.1616, 0.8268, 0.6477], ["Al", 0.3332, 0.8356, 0.9425], ["Al", 0.8514, 0.8518, 0.9455], ["N", 0.0123, 0.9966, 0.9629], ["Si", 0.5541, 0.8561, 0.7803], ["Al", 0.5046, 0.6742, 0.945], ["N", 0.8386, 0.669, 0.9608], ["N", 0.1742, 0.5062, 0.7085], ["Al", 0.1624, 0.9991, 0.6631], ["Si", 0.9863, 0.6617, 0.6628], ["Si", 0.3291, 0.1642, 0.8908], ["Al", 0.6339, 0.3205, 0.7345], ["Al", 0.0667, 0.3307, 0.7258], ["N", 0.1868, 0.3588, 0.9614], ["Al", 0.3286, 0.1503, 0.7179], ["Si", 0.43, 0.8674, 0.8278], ["N", 0.343, 0.3241, 0.9043], ["Al", 0.995, 0.0228, 0.7177], ["N", 0.0018, 0.4921, 0.9601], ["Al", 0.5129, 0.0065, 0.888], ["N", 0.1896, 0.0044, 0.9062], ["Si", 0.4663, 0.0828, 0.7733], ["N", 0.3503, 0.1729, 0.9608], ["N", 0.6567, 0.8196, 0.6456], ["Al", 0.0041, 0.6724, 0.943], ["Al", 0.1339, 0.5807, 0.8286], ["Si", 0.1744, 0.4973, 0.9452], ["Al", 0.4859, 0.4621, 0.7174], ["N", 0.0083, 0.5236, 0.6488], ["N", 0.4484, 0.9293, 0.7908], ["Al", 0.6645, 0.7081, 0.8235], ["N", 0.3304, 0.6725, 0.6479], ["N", 0.0091, 0.8288, 0.8589], ["Al", 0.6838, 0.0108, 0.9421], ["Al", 0.6723, 0.5635, 0.7722], ["N", 0.3271, 0.6649, 0.9607], ["Al", 0.8468, 0.7002, 0.8843], ["N", 0.3201, 0.3108, 0.7041], ["N", 0.3335, 0.1588, 0.6473], ["N", 0.7417, 0.9633, 0.7753], ["N", 0.3162, 0.0612, 0.7536], ["N", 0.5014, 0.7702, 0.7466], ["Si", 0.8182, 0.6191, 0.7223], ["Al", 0.1528, 0.5015, 0.6689], ["Al", 0.1731, 0.8273, 0.8811], ["N", 0.7614, 0.2369, 0.8107], ["Al", 0.4939, 0.6545, 0.6619], ["Si", 0.3262, 0.8277, 0.6636], ["N", 0.1774, 0.5033, 0.9081], ["Al", 0.692, 0.9865, 0.6683], ["N", 0.5057, 0.5058, 0.9607], ["N", 0.8123, 0.5134, 0.752], ["N", 0.52, 0.7673, 0.8161], ["N", 0.2742, 0.7477, 0.849], ["N", 0.5207, 0.025, 0.8482], ["N", 0.692, 0.0165, 0.9006], ["Al", 0.1677, 0.0015, 0.9455], ["Al", 0.8217, 0.8289, 0.6649], ["Al", 0.3444, 0.6738, 0.7198], ["N", 0.0015, 0.1796, 0.6994], ["N", 0.6726, 0.3403, 0.8519], ["N", 0.5105, 0.6911, 0.9061], ["N", 0.6422, 0.3156, 0.6459], ["N", 0.8643, 0.8629, 0.9063], ["N", 0.7691, 0.9019, 0.6987], ["Al", 0.9837, 0.6077, 0.7726], ["N", 0.8353, 0.1452, 0.648], ["Al", 0.3233, 0.3237, 0.6652], ["N", 0.7467, 0.7241, 0.7433], ["Al", 0.8689, 0.1885, 0.8868], ["Si", 0.9957, 0.1713, 0.6631], ["Al", 0.5239, 0.5452, 0.8825], ["Al", 0.6721, 0.3492, 0.8907], ["Al", 0.4368, 0.3424, 0.7895], ["N", 0.2141, 0.5131, 0.8017], ["Si", 0.8456, 0.8827, 0.7721], ["N", 0.1479, 0.9446, 0.8062], ["N", 0.0035, 0.4372, 0.8551], ["Al", 0.3849, 0.5543, 0.8194], ["N", 0.5063, 0.1916, 0.7002], ["N", 0.3474, 0.8426, 0.9029], ["Al", 0.6719, 0.5125, 0.9433], ["N", 0.0101, 0.6661, 0.9033], ["N", 0.9961, 0.0034, 0.648], ["N", 0.3547, 0.5132, 0.8606], ["Al", 0.2033, 0.3535, 0.881], ["N", 0.4958, 0.6389, 0.7015], ["N", 0.9809, 0.6166, 0.8134], ["N", 0.8234, 0.1771, 0.9615], ["N", 0.8325, 0.6645, 0.6466], ["Al", 0.0096, 0.499, 0.8918], ["N", 0.8376, 0.333, 0.9086]]}, "definitions": "The barrier for holes is the channel's valence edge less the insulator's, and that for electrons is the insulator's conduction edge less the channel's. By our own rule, the glass's valence edge passes over one filled level for every 20 anions, which in oxides usually puts it 0.2 to 0.7 eV under the highest, and with nitrogen can put it further. Its conduction edge passes over up to as many empty levels that are spread over fewer than ten atoms.", "run_times": ["r²SCAN and HSE06 on the channel's crystal (8 atoms): 8 s on 16 vCPUs (Intel Xeon).", "melt, quench and vibrations of the glass with PET-MAD, 6 runs (147 atoms): 3,031 to 4,917 s each on 4 vCPUs (AMD EPYC, Intel Xeon).", "r²SCAN relaxation of the glass in the DFT code, 6 runs (147 atoms): 111 to 225 s each on 16 vCPUs (AMD EPYC, Intel Xeon).", "levels of the glass in the DFT code, once with HSE06 and twice with dielectric-dependent PBE0, 6 runs (147 atoms): 266 to 1,274 s each on 16 vCPUs (Intel Xeon).", "melt and quench of the insulator on the channel with PET-MAD, 10 runs (302 atoms): 740 to 1,794 s each on 16 vCPUs (AMD EPYC, Intel Xeon).", "r²SCAN relaxation of the stack in the DFT code, 10 runs (398 atoms): 158 to 605 s each on 16 vCPUs (AMD EPYC, Intel Xeon)."]}